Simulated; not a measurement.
{"material": "amorphous SiO₂/largely crystalline HfO₂ with an oxide layer of 50% Al and 50% Ta", "family": "dipole layers between amorphous silica and largely crystalline hafnia", "design": {"dopant": "Ta", "codopant": "Al", "share": 50}, "added_cations_1e14_per_cm2": {"Al": 3.63, "Ta": 3.63}, "method": "Learned potentials made this structure. NEP89 quenched the two films, and PET-MAD relaxed them, and then, with every mass set to 25 u, melted the middle of the stack at 5000 K, held it at 3200 K for 4.5 ps, cooled it to 1400 K in 9 ps and then to 100 K, and relaxed it. r²SCAN at 500 eV (PAW, Γ point, dipole correction) then relaxed it for up to 12 steps, towards 0.12 eV/Å. Atoms tagged 0 stayed where the potentials put them, and those tagged 2 moved as one body. The undoped stacks' and crystalline oxides' values were calculated beforehand in the DFT code, with the same PAW files. A threshold shift is the vacuum step of a blank, which is the same stack with a layer of HfO₂, less this stack's.", "check_against_measurements": "This method missed its check: for six elements, differences between mean shifts were 0.32 V off, where 0.25 was allowed and predicting no change gives 0.44. That supports a large change's direction, and not its size. The other quantities are unchecked. Measured with Al alone, in other stacks: +40 mV for each 10¹⁴/cm² (Suarez-Segovia et al., IEEE Electron Device Letters), and +0.12 V for 0.56 nm of its oxide (Zheng et al., IEEE Transactions on Electron Devices, 2022).", "limits": "There is no silicon channel, gate metal or fixed charge, and the layer was put at the interface by hand. The potentials have no explicit long-range electrostatics. PET-MAD's energies favour large dipoles more than r²SCAN's do, so it probably exaggerates differences between layers. The slab's free faces can set its gap. The melt's height is fixed by an assumed volume for each oxide, which the added thickness mostly repeats.", "note": "This is one small glass. Its step scatters from glass to glass by 0.6 to 1.2 V, depending on the layer, so only the mean of many is a prediction. A state's shares are as the DFT code divides it among the atoms, and another division would give other shares.", "zero_of_the_shifts": "The blank only adds HfO₂ to HfO₂, which should shift nothing, yet its vacuum step lies 0.26 ± 0.05 V from that of the stack with no layer, for an unknown cause. So the zero of these shifts is unsure by about that much, and those from the blank were mostly more negative than the measured ones.", "threshold_shift_of_all_cells_V": {"mean": 0.101, "standard_error": 0.066, "cells": 125, "mean_from_the_stack_with_no_layer": 0.368}, "r2SCAN": {"vacuum_step_hafnia_less_silica_eV": -1.629, "slab_gap_eV": 4.038, "highest_filled_state_shares": {"O": 0.95, "Si": 0.0, "Hf": 0.05, "Ta": 0.0, "Al": 0.0}, "lowest_empty_state_shares": {"O": 0.37, "Si": 0.01, "Hf": 0.08, "Ta": 0.53, "Al": 0.01}, "threshold_shift_V": -0.196, "largest_force_left_eV_per_angstrom": 0.104, "dopants": {"Al": {"effective_coordination_number": 3.9, "oxygen_bond_angstrom": 1.751, "share_of_its_oxygens_on_Si": 0.53, "share_of_its_oxygens_on_Hf": 0.2}, "Ta": {"effective_coordination_number": 5.63, "oxygen_bond_angstrom": 1.973, "share_of_its_oxygens_on_Si": 0.2, "share_of_its_oxygens_on_Hf": 0.6}}, "Si_O_Si_bridges": 42, "oxygens_on_one_Si": 12, "O_O_bonds": 0}, "structure_from_the_learned_potentials": {"cell_angstrom": [10.5, 10.5, 29.0], "elements": "O Si O O O O O O Si Si O O O Si O O O Si O O Si O O O Si Si O Si Si Si Si O O O O O O Si Si O Si O Si O O O O O Si Si O O O Si O O O Si O O Si O Si O O Si Si O O O O O Hf O O O Hf O O O O O O O O O Hf O Hf O O O O O O O Hf O O O O O Hf O Hf O O O Hf O Hf Hf Hf O O O Hf O Hf Hf O O O Hf Hf O Hf O Hf O O Hf O O O Hf O Hf Hf Hf O Hf O O O Ta O Ta O O Ta O O Ta O Al O O O Al O O O Al O O O Al", "tags": "110000110001111101010001101100011000100010010101110001001001010101101000212111222211222212122122111221111212222212121111211221222122111112122111111111111111111111111111", "positions_angstrom": [[9.345, 4.822, 9.902], [0.72, 1.312, 9.377], [7.84, 9.416, 5.725], [8.157, 5.403, 7.515], [1.144, 0.239, 5.972], [3.814, 4.537, 5.712], [7.256, 8.718, 10.175], [6.701, 0.863, 9.798], [5.002, 1.686, 6.248], [2.759, 5.348, 6.675], [5.724, 2.92, 5.502], [3.123, 9.869, 12.501], [4.812, 9.6, 10.333], [4.426, 8.947, 11.762], [5.829, 6.182, 12.786], [3.893, 7.412, 11.592], [7.448, 3.324, 9.023], [9.352, 5.874, 12.803], [1.737, 1.59, 8.094], [7.142, 1.517, 16.835], [8.158, 5.497, 5.887], [0.932, 2.723, 5.774], [3.029, 6.828, 6.094], [10.4, 4.801, 12.148], [8.515, 8.438, 11.207], [9.995, 9.21, 8.778], [9.841, 8.669, 10.285], [9.858, 3.722, 11.01], [6.322, 9.556, 6.291], [4.019, 7.942, 6.709], [8.679, 4.283, 8.565], [5.312, 5.815, 10.076], [8.646, 6.895, 11.745], [1.177, 5.092, 6.574], [6.14, 9.698, 7.909], [0.122, 8.522, 5.729], [8.699, 2.872, 11.682], [4.744, 5.787, 8.571], [5.435, 4.437, 5.956], [9.903, 0.354, 8.827], [4.734, 5.999, 11.599], [5.652, 0.36, 5.631], [0.051, 3.935, 6.352], [3.68, 1.893, 11.845], [9.838, 3.474, 7.746], [5.129, 3.018, 10.078], [8.956, 8.503, 7.765], [1.646, 0.572, 10.558], [2.42, 0.905, 11.947], [6.216, 2.282, 9.148], [4.578, 7.365, 8.146], [5.369, 8.294, 5.877], [9.338, 4.465, 5.398], [3.703, 6.976, 15.724], [8.583, 6.984, 5.487], [2.973, 9.179, 6.619], [0.32, 2.68, 10.189], [1.333, 9.26, 6.576], [5.412, 1.902, 7.793], [6.008, 2.99, 12.596], [9.041, 8.372, 6.143], [5.546, 9.055, 12.884], [1.845, 1.586, 6.474], [7.683, 7.677, 14.516], [5.596, 4.886, 7.518], [4.739, 3.108, 11.642], [6.248, 9.821, 9.531], [3.397, 1.702, 6.065], [8.32, 9.418, 12.466], [3.217, 5.222, 8.258], [0.969, 8.95, 8.132], [6.674, 5.241, 5.258], [6.346, 7.72, 23.316], [10.39, 1.299, 15.624], [10.302, 5.981, 23.69], [0.856, 6.289, 19.152], [4.958, 0.542, 19.549], [9.244, 2.381, 20.118], [2.244, 9.477, 23.737], [5.049, 9.469, 23.686], [2.563, 4.222, 21.913], [10.343, 4.233, 21.726], [5.283, 6.975, 15.519], [6.734, 1.216, 19.56], [2.245, 5.972, 23.731], [7.818, 0.723, 21.925], [6.344, 0.72, 23.313], [7.49, 9.474, 23.743], [0.095, 4.228, 19.578], [10.349, 0.724, 21.729], [5.518, 9.51, 18.074], [10.294, 2.484, 23.68], [2.568, 0.722, 21.922], [10.334, 5.667, 16.335], [5.099, 7.714, 21.728], [7.821, 7.727, 21.932], [0.556, 9.92, 16.788], [0.692, 9.228, 18.764], [9.36, 0.803, 17.892], [5.092, 4.219, 21.72], [2.238, 2.476, 23.732], [1.496, 0.834, 17.97], [2.554, 2.458, 18.272], [9.188, 4.039, 18.163], [4.149, 3.614, 15.814], [10.351, 7.738, 21.737], [4.222, 1.175, 17.754], [7.815, 4.228, 21.92], [3.683, 5.971, 22.203], [7.486, 2.474, 23.731], [8.933, 5.977, 22.216], [1.095, 4.226, 23.31], [1.484, 6.06, 17.247], [5.098, 0.716, 21.725], [9.171, 9.586, 20.174], [5.048, 5.965, 23.682], [4.597, 7.798, 18.961], [1.521, 4.177, 18.047], [9.994, 7.832, 19.575], [7.894, 5.693, 18.235], [5.044, 2.472, 23.679], [0.712, 7.91, 16.441], [3.045, 5.461, 15.801], [1.101, 7.727, 23.32], [1.095, 0.726, 23.314], [3.84, 6.034, 19.987], [3.684, 9.473, 22.208], [7.49, 5.97, 23.741], [8.928, 2.477, 22.206], [6.064, 6.418, 18.787], [10.3, 9.485, 23.7], [3.679, 2.473, 22.202], [3.978, 2.513, 19.97], [3.891, 9.365, 20.081], [9.303, 9.425, 15.799], [7.966, 2.314, 18.562], [6.776, 3.971, 18.869], [6.341, 4.221, 23.308], [0.042, 0.655, 19.575], [8.937, 9.477, 22.22], [2.569, 7.725, 21.925], [4.974, 4.432, 19.559], [1.203, 2.462, 19.838], [8.983, 5.922, 20.045], [4.921, 1.815, 15.336], [5.402, 0.339, 16.351], [8.896, 7.488, 17.884], [6.608, 5.993, 14.537], [8.117, 4.931, 13.478], [2.393, 2.616, 15.89], [9.398, 7.262, 15.766], [5.83, 4.388, 15.078], [4.194, 3.888, 17.756], [8.52, 0.835, 15.671], [10.016, 6.748, 14.005], [3.043, 9.391, 14.337], [7.839, 5.914, 16.181], [2.9, 7.701, 14.552], [1.527, 1.439, 13.153], [7.677, 3.136, 13.037], [4.388, 9.672, 15.408], [8.189, 2.028, 14.319], [3.995, 4.571, 11.901], [1.459, 1.519, 14.88], [3.379, 7.414, 17.328], [1.858, 10.292, 15.235], [6.955, 10.24, 15.069], [7.098, 9.137, 13.673]]}, "structure_after_r2SCAN": {"cell_angstrom": [10.5, 10.5, 29.0], "elements": "O Si O O O O O O Si Si O O O Si O O O Si O O Si O O O Si Si O Si Si Si Si O O O O O O Si Si O Si O Si O O O O O Si Si O O O Si O O O Si O O Si O Si O O Si Si O O O O O Hf O O O Hf O O O O O O O O O Hf O Hf O O O O O O O Hf O O O O O Hf O Hf O O O Hf O Hf Hf Hf O O O Hf O Hf Hf O O O Hf Hf O Hf O Hf O O Hf O O O Hf O Hf Hf Hf O Hf O O O Ta O Ta O O Ta O O Ta O Al O O O Al O O O Al O O O Al", "tags": "110000110001111101010001101100011000100010010101110001001001010101101000212111222211222212122122111221111212222212121111211221222122111112122111111111111111111111111111", "positions_angstrom": [[9.348, 4.777, 9.913], [0.711, 1.296, 9.35], [7.84, 9.416, 5.725], [8.157, 5.403, 7.515], [1.144, 0.239, 5.972], [3.814, 4.537, 5.712], [7.207, 8.719, 10.149], [6.659, 0.867, 9.819], [5.002, 1.686, 6.248], [2.759, 5.348, 6.675], [5.724, 2.92, 5.502], [3.039, 9.795, 12.372], [4.737, 9.576, 10.225], [4.319, 8.871, 11.614], [5.662, 6.131, 12.704], [3.748, 7.349, 11.439], [7.448, 3.324, 9.023], [9.184, 5.801, 12.709], [1.737, 1.59, 8.094], [6.696, 1.431, 16.629], [8.158, 5.497, 5.887], [0.932, 2.723, 5.774], [3.029, 6.828, 6.094], [10.304, 4.737, 12.166], [8.454, 8.384, 11.166], [9.995, 9.21, 8.778], [9.8, 8.657, 10.28], [9.833, 3.651, 11.009], [6.322, 9.556, 6.291], [4.019, 7.942, 6.709], [8.679, 4.283, 8.565], [5.306, 5.774, 10.066], [8.52, 6.808, 11.612], [1.177, 5.092, 6.574], [6.14, 9.698, 7.909], [0.122, 8.522, 5.729], [8.678, 2.77, 11.654], [4.744, 5.787, 8.571], [5.435, 4.437, 5.956], [9.903, 0.354, 8.827], [4.594, 5.943, 11.519], [5.652, 0.36, 5.631], [0.051, 3.935, 6.352], [3.624, 1.825, 11.765], [9.838, 3.474, 7.746], [5.069, 3.023, 10.005], [8.956, 8.503, 7.765], [1.636, 0.48, 10.452], [2.373, 0.83, 11.842], [6.208, 2.286, 9.14], [4.578, 7.365, 8.146], [5.369, 8.294, 5.877], [9.338, 4.465, 5.398], [3.404, 6.826, 15.534], [8.583, 6.984, 5.487], [2.973, 9.179, 6.619], [0.339, 2.644, 10.201], [1.333, 9.26, 6.576], [5.412, 1.902, 7.793], [5.936, 2.924, 12.482], [9.041, 8.372, 6.143], [5.44, 8.942, 12.723], [1.845, 1.586, 6.474], [7.401, 7.535, 14.456], [5.596, 4.886, 7.518], [4.654, 3.06, 11.556], [6.211, 9.829, 9.516], [3.397, 1.702, 6.065], [8.251, 9.294, 12.476], [3.217, 5.222, 8.258], [0.969, 8.95, 8.132], [6.674, 5.241, 5.258], [5.838, 7.606, 23.055], [10.16, 0.999, 15.38], [9.794, 5.867, 23.428], [0.424, 6.175, 18.939], [4.508, 0.43, 19.308], [8.765, 2.268, 19.87], [1.736, 9.363, 23.476], [4.541, 9.355, 23.425], [2.055, 4.108, 21.652], [9.835, 4.119, 21.465], [4.99, 6.742, 15.413], [6.236, 1.224, 19.365], [1.737, 5.858, 23.47], [7.311, 0.609, 21.664], [5.837, 0.606, 23.052], [6.983, 9.36, 23.481], [-0.341, 4.108, 19.342], [9.842, 0.61, 21.468], [5.135, 9.418, 17.934], [9.787, 2.371, 23.419], [2.061, 0.608, 21.66], [10.011, 5.523, 16.169], [4.592, 7.6, 21.467], [7.313, 7.613, 21.671], [0.34, 9.736, 16.528], [0.257, 9.128, 18.538], [8.903, 0.832, 17.607], [4.584, 4.105, 21.459], [1.731, 2.362, 23.47], [1.071, 0.7, 17.76], [2.122, 2.331, 18.026], [8.747, 3.96, 17.952], [3.769, 3.493, 15.574], [9.843, 7.624, 21.476], [3.795, 1.03, 17.49], [7.307, 4.114, 21.658], [3.175, 5.857, 21.942], [6.978, 2.36, 23.47], [8.425, 5.863, 21.955], [0.587, 4.112, 23.048], [1.16, 5.92, 17.066], [4.59, 0.602, 21.464], [8.694, 9.479, 19.9], [4.54, 5.851, 23.42], [4.182, 7.704, 18.798], [1.129, 4.061, 17.87], [9.579, 7.731, 19.343], [7.456, 5.609, 18.071], [4.536, 2.358, 23.417], [0.444, 7.744, 16.254], [2.706, 5.325, 15.582], [0.593, 7.613, 23.058], [0.588, 0.612, 23.053], [3.345, 5.916, 19.721], [3.176, 9.359, 21.947], [6.983, 5.856, 23.479], [8.421, 2.363, 21.945], [5.642, 6.341, 18.648], [9.793, 9.371, 23.439], [3.171, 2.359, 21.941], [3.493, 2.406, 19.717], [3.386, 9.272, 19.838], [9.015, 9.274, 15.708], [7.47, 2.276, 18.336], [6.314, 3.923, 18.633], [5.833, 4.107, 23.047], [-0.437, 0.557, 19.308], [8.429, 9.363, 21.959], [2.062, 7.611, 21.663], [4.505, 4.331, 19.32], [0.725, 2.33, 19.59], [8.528, 5.839, 19.823], [4.456, 1.627, 15.059], [5.06, 0.264, 16.149], [8.5, 7.375, 17.662], [6.344, 5.791, 14.453], [7.944, 4.852, 13.36], [2.011, 2.505, 15.745], [9.083, 7.137, 15.632], [5.525, 4.181, 14.903], [3.809, 3.738, 17.505], [8.244, 0.719, 15.591], [9.791, 6.72, 13.891], [2.904, 9.245, 14.162], [7.542, 5.712, 16.032], [2.672, 7.561, 14.323], [1.415, 1.358, 12.997], [7.591, 3.058, 12.956], [4.26, 9.415, 15.22], [8.0, 2.028, 14.321], [3.866, 4.505, 11.814], [1.218, 1.343, 14.7], [3.037, 7.287, 17.117], [1.73, 10.152, 15.065], [6.724, 10.172, 14.908], [6.937, 9.004, 13.58]]}, "run_times": ["melt and quench of 2 cells with the learned potential PET-MAD, 64 runs (168 atoms): 2,241 to 5,120 s each on 4 vCPUs (AMD EPYC, Intel Xeon).", "r²SCAN relaxation, 128 runs (168 atoms): 85 to 1,260 s each on 16 vCPUs (AMD EPYC, Intel Xeon).", "HSE06 single point, 3 runs (168 atoms): 426 to 1,190 s each on 16 vCPUs (AMD EPYC, Intel Xeon)."]}